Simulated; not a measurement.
{"formula": "LaScMg6", "space_group": "P4/mmm", "property": "optical response and colour of a metal", "method": {"name": "r²SCAN", "program": "dft", "known_error": "In our tests on 21 metals, its reflectance near 633 nm missed the measured one by 4 percentage points in the median, but by 19 to 28 in copper, TiN and AuAl₂, and in an earlier test by 38 in VN."}, "notes": ["The spectrum is that of independent particles, without local fields or spin–orbit coupling. The free electrons' damping isn't calculated, but taken as 0.1 eV. The transitions between bands are smeared by 0.1 eV, and their lifetimes, which would smooth peaks and dips, are left out.", "A reflectance is a flat surface's at normal incidence, and the colour is that of its mirror reflection in daylight. They and ε are means over polarisations. The film is free-standing and has that mean ε, and the sunlight is AM1.5G. The sphere is far smaller than the wavelength, and a value for a range is a mean over photon energy. The dip is the lowest clear local minimum from 390 to 750 nm, and its place is only rough.", "r²SCAN misplaces the f levels of La, so the transitions from or to them are unreliable.", "The lowest plasmon is taken as the first energy at which ε₁ rises through zero with an ε₂ under 2, or under 5 if that zero is sharp. The strongest peak of energy loss can lie far higher. Over 8 eV ε₁ often grazes zero, so the plasmon can be many eV wide, and another zero could have counted. Its energy hasn't been tested against measurement."], "caution": "The crystal's structure or ground state is in some doubt; see the notes after the results.", "values": {"unscreened_plasma_energy_of_free_electrons_eV": 3.35, "least_unscreened_plasma_energy_over_polarisations_eV": 3.25, "polarisation_of_plasmon_and_onset": "none, as they are those of the mean ε", "lowest_plasmon_eV": 11.08, "interband_onset_eV": null, "reflectance_percent": {"450 nm": 47, "550 nm": 61, "633 nm": 60, "650 nm": 61}, "permittivity_at_633_nm": {"ε1": -6.1, "ε2": 16}, "dip_in_reflectance": {"wavelength_nm": 430, "reflectance_percent": 43}, "interband_ε2": {"0.5 eV": 77, "0.75 eV": 51, "1 eV": 28, "1.25 eV": 21, "1.5 eV": 20, "2 eV": 15, "3 eV": 10, "5 eV": 5.4}, "plasmonic_quality_−ε1/ε2_at_633_nm": 0.39, "colour_CIELAB": {"L*": 82, "a*": -3, "b*": 11, "C*": 11}, "sunlight_absorbed_by_an_opaque_piece_percent": 37, "daylight_through_a_10_nm_film_percent": 32, "width_of_hyperbolic_range_eV": 0.0, "absorption_of_a_small_sphere_in_water_um2_per_um3": {"400 to 700 nm": 24, "700 to 1350 nm": 5.7}, "mean_interband_ε2_from_800_to_2500_nm": 36}, "structure": {"cell": {"a": 4.931, "c": 8.395}, "sites": [["La", "1a", 0, 0, 0], ["Sc", "1b", 0, 0, 0.5], ["Mg", "1c", 0.5, 0.5, 0], ["Mg", "1d", 0.5, 0.5, 0.5], ["Mg", "4i", 0, 0.5, 0.2701]], "relaxed_in": "r²SCAN", "starting_structure": "a calculated one from the Alexandria database"}, "ground_state": {"method": "r²SCAN", "program": "dft", "energy_above_hull_meV_per_atom": 75, "magnetic_order": "none"}, "notes_on_the_results": {"notes": ["The free electrons' plasma energy is 3.35 eV (3.3 across c and 3.5 along c). With the transitions between bands, the lowest plasmon lies at 11.08 eV, where the mean ε₁ rises through zero and ε₂, with the free electrons' part, is 0.14.", "Up to 8 eV, the mean ε₂ of the transitions between bands has a local peak of 11 at 3.1 eV. It is already over 1 at 0.3 eV, the lowest energy that is looked at, so no onset is given. A clear window, in which it stays under 1 just above the plasmon, is looked for only where the plasmon lies under 5 eV.", "At 633 nm, depending on the polarisation, it reflects 58% across c and 66% along c, a contrast of 8 points.", "Between 0.5 and 5 eV, a small sphere of it in water absorbs with its most prominent peak at 2.76 eV, where its cross-section for each volume is 38 μm² per μm³ and ε is −3.4 + 6.4i for the polarisation that absorbs most. By 5 eV that cross-section has risen further, to 79. The sphere's plasmon needs ε₁ near −3.5 and a small ε₂.", "From 3.41 eV to 3.77 eV, ε₁ is negative for one polarisation and positive for another. But to count as hyperbolic it has to be larger in size than ε₂ in both, and no such range is 0.05 eV wide. Within that stretch it comes nearest at 3.64 eV, where ε is −5.6 + 8.4i across c and 1.7 + 8.7i along c.", "The remaining notes are on the crystal's structure and ground state.", "Another structure of this formula, one from OQMD in space group P4/mmm too but with its atoms arranged differently, lies 51 meV per atom below the crystal."]}, "run_times": {"this_property": ["r²SCAN single point with independent-particle optics (8 atoms, 294 k-points, 147-point k-mesh for the optics, 117 bands, k·p interpolation between the k-points): 79 s on 4 vCPUs (Intel Xeon)."]}}